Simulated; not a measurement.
{"formula": "Sc5Ni2RhIn2", "space_group": "P4/mbm", "property": "relaxed structure and formation energy", "method": {"name": "r²SCAN", "program": "dft", "known_error": "On alloys and other crystals with few anions or none in our tests, it missed measured formation enthalpies by 0.05 eV per atom and volumes by 1.5% on average. Its competing phases and elements may have used any of our builds. Put on one zero, their energies agreed within 0.13 meV per atom in nine of ten, but about one magnetic run in fifty ended in another state."}, "notes": ["A learned potential took the relaxation's first steps, and DFT finished it. No distortion of lower symmetry was looked for, except any that an order of spins or orbitals brings, so the crystal may be unstable against one.", "The hull is built from a list of measured and predicted phases of these elements, in the same method. Most of those were relaxed by a learned potential and then loosely by DFT, which in a few left the potential's cell as it was.", "In our tests the cohesive energies of 22 transition metals missed by 0.4 eV per atom on average, and a compound carries its elements' errors in proportion.", "The states at the Fermi level are averaged over about 0.1 eV.", "A label such as Sc1 counts that element's sites, in the structure's order.", "The formation energy is relative to hcp Sc (ferromagnetic in r²SCAN, unlike the real metal; the moments lower that metal by about 40 meV per Sc atom), ferromagnetic fcc Ni, fcc Rh and tetragonal In.", "Our list of phases has no other structure of this formula, so none was compared."], "structure": {"cell": {"a": 10.837, "c": 3.235}, "sites": [["Sc", "2c", 0, 0.5, 0.5], ["Sc", "8j", 0.0667, 0.1979, 0.5], ["Ni", "4g", 0.3681, 0.8681, 0], ["Rh", "2a", 0, 0, 0], ["In", "4g", 0.1748, 0.6748, 0]], "relaxed_in": "r²SCAN", "before_relaxation": {"source": "a calculated one from the Alexandria database", "space_group": "P4/mbm", "cell": {"a": 10.917, "c": 3.255}, "sites": [["Sc", "2c", 0, 0.5, 0.5], ["Sc", "8j", 0.0659, 0.1972, 0.5], ["Ni", "4g", 0.3682, 0.8682, 0], ["Rh", "2a", 0, 0, 0], ["In", "4g", 0.1749, 0.6749, 0]]}}, "values": {"formation_energy_eV_per_atom": -0.573, "energy_above_hull_meV_per_atom": 73, "cohesive_energy_eV_per_atom": 4.54, "band_gap_eV": 0.0, "states_at_fermi_level_per_eV_per_atom": 0.63, "unenhanced_sommerfeld_coefficient_mJ_per_K2_per_mol_of_atoms": 1.49, "density_g_per_cm3": 5.9, "volume_Å3_per_atom": 18.99, "magnetic_order": "none", "dimensions_of_bonding": 3, "is_polar": false, "nearest_neighbours_Å": {"Sc–Ni": 2.55, "Sc–Rh": 2.78, "Ni–In": 2.96}, "neighbours": {"Sc1": "4 Ni at 2.59 Å, 4 In at 3.13 Å and 6 Sc (2 at 3.23 and 4 at 3.35 Å)", "Sc2": "2 Ni at 2.55 Å, 2 Rh at 2.78 Å, 5 Sc (2 at 3.20, 2 at 3.23 and 1 at 3.35 Å) and 4 In (2 at 3.24 and 2 at 3.37 Å)", "Ni": "6 Sc (4 at 2.55 and 2 at 2.59 Å), 3 In (1 at 2.96 and 2 at 3.36 Å) and 2 Ni at 3.23 Å", "Rh": "8 Sc at 2.78 Å [cube]", "In": "3 Ni (1 at 2.96 and 2 at 3.36 Å), 10 Sc (2 at 3.13, 4 at 3.24 and 4 at 3.37 Å) and 2 In at 3.23 Å"}, "shortest_distances_of_other_pairs_Å": {"Rh–Rh": 3.23}, "lowest_mixture_of_other_formulas": [{"formula": "Sc5Ni2In4", "space_group": "Pbam", "share_of_atoms": 0.463, "formation_energy_eV_per_atom": -0.594, "structure_is_from": "the Materials Project"}, {"formula": "ScNi", "space_group": "Pm-3m", "share_of_atoms": 0.21, "formation_energy_eV_per_atom": -0.466, "structure_is_from": "the Materials Project"}, {"formula": "ScRh", "space_group": "Pm-3m", "share_of_atoms": 0.2, "formation_energy_eV_per_atom": -1.075, "structure_is_from": "the Materials Project"}, {"formula": "Sc8NiIn3", "space_group": "P6_3mc", "share_of_atoms": 0.126, "formation_energy_eV_per_atom": -0.453, "structure_is_by_analogy": true}], "energy_above_that_mixture_meV_per_atom": 73}, "notes_on_the_results": {"notes": ["Weak moments appear on a coarse mesh of k-points, but the finest leaves only a net 0.09 μB in its cell of 20 atoms, which counts as a trace."]}, "run_times": {"relaxation_and_ground_state": ["The learned potential PET-OMat, first guess at the structure, which DFT may not use (20 atoms): 12 s on 4 vCPUs (AMD EPYC).", "r²SCAN single point, 2 runs (20 atoms): 25 s (108 k-points, light settings) and 44 s (32 k-points, spin-polarised) on 4 vCPUs (Intel Xeon).", "r²SCAN single point, 5 runs (20 atoms): from 19 s (108 k-points, spin-polarised, light settings) to 1.8 min (256 k-points, spin-polarised) on 16 vCPUs (Intel Xeon), summing to 4.3 min.", "r²SCAN relaxation, 3 runs (20 atoms, 4 steps): from 37 s (256 k-points) to 77 s (256 k-points, spin-polarised) on 16 vCPUs (Intel Xeon), summing to 2.9 min.", "r²SCAN single point with band energies (20 atoms, 112 k-points, bands at 90 k-points): 34 s on 16 vCPUs (Intel Xeon).", "Together these used 2.2 vCPU-hours."]}}